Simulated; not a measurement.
{"step": "acac* + NH3* → Hacac* + NH2*", "abbreviations": {"Hacac": "acetylacetone (enol), C5H8O2", "acac": "acetylacetonate, C5H7O2"}, "face": "Rh(211)", "about": "Part of a network of reactions for the thermal atomic layer deposition of Rh on itself. The slab was cut from the crystal at rev-vdW-DF2's lattice (a = 3.811 Å), and is 8.4 Å thick, with its lowest 50% of atoms held. It has (111) terraces three atoms wide, between (100) steps. In rev-vdW-DF2's tests of this slab with Cl, CO and an adatom, a finer k-mesh than the energies' moved an energy of adsorption by up to 0.02 eV (1.3%), a wider cell (where the site was the same) by 0.006 eV (0.4%), and more held layers by 0.03 eV (1.7%), where the percentages are of those energies' mean size. The clean slab has no moment in rev-vdW-DF2, but r²SCAN+rVV10 has a magnetic state that is 2 meV an atom lower, which isn't used.", "method": "Plane-wave PAW DFT in our DFT code. rev-vdW-DF2 made the structures and vibrations, from starts that learned potentials proposed, and r²SCAN+rVV10, optB88-vdW and RPBE are single points on those structures. optB88-vdW is close kin to rev-vdW-DF2, so their agreement shows little, and RPBE has no dispersion, so it binds large fragments too weakly. A star marks what is adsorbed. Each fragment is alone in its cell on a clean face, where a film that grows is crowded and rough. Energies are electronic, with no zero-point energy unless they say so. The slab is Rh72, with its lowest 36 atoms held, in a cell of 1.07 nm² by 25 Å, with a dipole correction. Its k-mesh is 2×2 shifted for structures and 3×3 for energies, which are extrapolated from a Gaussian smearing of 0.2 eV. Each energy had a search for lower electronic states. rev-vdW-DF2's also tested for a magnet, and the other methods have spin only where it found one. Wavenumbers are with the slab held still, so by the reduced mass the stretch of a bond to one of its atoms is too low, by up to about half where that atom is much the lighter. Reactants and products are each at their lowest found, and apart, from runs that aren't among those timed here. Atoms count as bonded within 1.22 times the sum of their covalent radii plus 0.1 Å, and hollows of different stacking aren't told apart.", "search": "The learned potential PET-MAD began 18 scans and 40 guesses with the bonds half made, and refined the lowest, which it also tried at 24 other places. Another learned potential climbed from 32 copies of the lowest tops. DFT tried 4 of the lowest paths, and a lower one may exist. Moves between sites and conformers are taken to be faster than the step. One calculator jumped between all these structures, which is the likely cause of any warning on its trajectory's energy.", "known_errors": ["Against 15 barriers of small molecules on Ru, Rh, Ir and NiAl, derived from measurements (three are those of functionals that match molecular beams, one of them RPBE), the mean absolute error was 0.41 eV (46% of the mean size) in rev-vdW-DF2, 0.50 (55%) in r²SCAN+rVV10, 0.35 (39%) in optB88-vdW and 0.16 (18%) in RPBE. On average rev-vdW-DF2 put the 7 from the gas 0.56 eV (77%) too low, the 5 splittings on the surface 0.29 eV (31%) too low and the 3 recombinations 0.28 eV (22%) too high. In rev-vdW-DF2, 29 differences between them of over 0.2 eV (0.87 on average) were 58% off, and 86% had the right sign. So rev-vdW-DF2 missed our pass mark (0.2 eV and 25%, with differences under 50% off and 85% right in sign). RPBE met it. Trends between faces are barely tested. No measured case had a halogen, a precursor or a large ligand, or was on Mo or a silicide.", "A random 162 steps were searched again on PET-MAD alone, about three times as hard and from another seed. In rev-vdW-DF2 its top was over 0.1 eV lower (about 14% of a typical barrier) in 24, and that much higher in 11. Only 10 of the lower ones were converged saddles that lead to the products, and those were at most 0.5 eV lower.", "As a test of the program alone, VASP made r²SCAN+rVV10 single points on the same structures for 1099 steps of smaller fragments without spin. Its barriers differed from our DFT code's by a mean 0.004 eV (0.6% of their mean size), and by at most 0.03."], "outcome": "The top is a saddle that was converged on DFT's forces, with a negative curvature along its mode. DFT relaxations from its two sides gave the structures before and after it. Those could stop at 0.05 eV/Å, so either may be a shelf and no true minimum.", "top_above_the_reactants_eV": {"rev-vdW-DF2": 0.98, "r²SCAN+rVV10": 0.99, "optB88-vdW": 1.01, "RPBE": 1.06, "range": "0.08 eV, 8% of their mean size (0.03 eV without RPBE)"}, "reaction_energy_eV": {"rev-vdW-DF2": -0.1, "r²SCAN+rVV10": -0.09, "optB88-vdW": -0.04, "RPBE": -0.02, "range": "0.08 eV, of values near zero (0.06 eV without RPBE)", "signs": "too near zero to tell"}, "rates": {"about": "By transition-state theory, at kT/h over the highest in free energy of the top and the two sides, with no tunnelling, diffusion or count of equivalent paths. Where two fragments meet, a constant is per site, and is to be multiplied by both coverages. The adsorbate's atoms vibrate harmonically on a rigid slab, with imaginary modes and those under 50 cm⁻¹ raised to that, which understates the entropy of what is loosely bound.", "°C": [200, 300, 400], "forward": {"rev-vdW-DF2_zero_point_change_to_the_top_eV": -0.15, "rev-vdW-DF2_prefactor_over_the_top_at_300_°C_per_s": "2.0e+11", "log10_rate_constant_per_s": {"rev-vdW-DF2": [2.5, 4.0, 5.1], "r²SCAN+rVV10": [2.3, 3.8, 4.9], "optB88-vdW": [2.1, 3.7, 4.8], "RPBE": [1.5, 3.2, 4.4], "range": [1.0, 0.8, 0.7], "range_without_RPBE": [0.4, 0.3, 0.3]}}, "backward": {"rev-vdW-DF2_zero_point_change_to_the_top_eV": -0.14, "rev-vdW-DF2_prefactor_over_the_top_at_300_°C_per_s": "7.6e+12", "log10_rate_constant_per_s": {"rev-vdW-DF2": [2.9, 4.7, 6.0], "r²SCAN+rVV10": [2.8, 4.6, 5.9], "optB88-vdW": [3.1, 4.8, 6.1], "RPBE": [2.7, 4.6, 5.9], "range": [0.4, 0.2, 0.2], "range_without_RPBE": [0.3, 0.2, 0.2]}}}, "in_rev-vdW-DF2": {"apart": {"acac*": "O to 1 Rh (×2); C to 1 Rh (×2)", "NH3*": "N to 1 Rh", "Hacac*": "C to 1 Rh (×3); O to 1 Rh", "NH2*": "N to 2 Rh"}, "along_the_path": {"before": {"eV_against_the_top_on_the_structures_mesh": -1.14, "parting_N15–H18_Å": 1.03, "forming_O14–H18_Å": 2.06, "bonded": "C to 1 Rh (×3); O to 1 Rh (×2); N to 1 Rh"}, "top": {"eV_against_the_top_on_the_structures_mesh": 0.0, "parting_N15–H18_Å": 1.46, "forming_O14–H18_Å": 1.13, "bonded": "C to 1 Rh (×3); O to 1 Rh (×2); N to 2 Rh"}, "after": {"eV_against_the_top_on_the_structures_mesh": -0.67, "parting_N15–H18_Å": 3.42, "forming_O14–H18_Å": 0.98, "bonded": "C to 1 Rh (×3); O to 1 Rh; N to 2 Rh"}}, "at_the_top": {"bonds_to_the_slab_Å": {"C5–Rh(s)": [2.25], "O6–Rh(s)": [2.1], "C7–Rh(s)": [2.14], "C9–Rh(s)": [2.18], "O14–Rh(s)": [2.33], "N15–Rh(s)": [2.14, 2.47]}, "own_bonds_Å": {"C1–C5": 1.51, "C5–O6": 1.3, "C5–C7": 1.47, "C7–C9": 1.44, "C9–C10": 1.5, "C9–O14": 1.37}, "bader_charge_e": -0.61, "bader_charges_e": {"C1": 0.01, "C5": 0.68, "O6": -1.03, "C7": -0.1, "C9": 0.49, "C10": 0.03, "O14": -1.09, "N15": -1.07}, "work_function_eV": {"clean": 5.15, "with_it": 4.39}, "d_band_centre_of_the_bonded_atoms_when_clean_eV": -1.59, "largest_move_of_a_slab_atom_Å": 0.09, "wavenumbers_cm-1": "946i 52 65 77 117 150 164 173 180 197 221 260 286 321 370 386 431 452 484 552 575 639 713 782 785 859 896 952 978 987 1003 1119 1185 1265 1298 1330 1341 1353 1392 1409 1417 1422 1435 1467 1637 2903 2913 2966 2975 3021 3031 3042 3312 3417", "structure_Å": "C1 0.00 0.00 2.44; H2 -0.01 0.26 3.52; H3 0.29 0.90 1.87; H4 0.74 -0.80 2.27; C5 -1.38 -0.47 2.04; O6 -1.67 -1.74 2.13; C7 -2.40 0.58 1.90; H8 -2.00 1.60 1.86; C9 -3.82 0.51 2.12; C10 -4.55 -0.61 2.80; H11 -4.02 -1.56 2.68; H12 -5.57 -0.71 2.40; H13 -4.63 -0.39 3.88; O14 -4.42 1.75 2.12; N15 -6.74 2.72 1.91; H16 -7.53 2.23 2.34; H17 -6.57 3.58 2.45; H18 -5.53 1.97 2.22; Rh(s) -1.27 -1.57 0.08; Rh(s) -3.34 0.15 0.03; Rh(s) -5.42 1.84 0.02; Rh(s) -7.55 3.48 0.08"}}, "notes_on_the_results": {"doubts": ["The minimum just before the top, with the reactants side by side, lies 0.15 eV below them apart, so the barrier from there is that much higher."]}, "run_times": ["a search for a fragment's poses with the learned potential PET-MAD (86 atoms): 1,027 s on 16 vCPUs (Intel Xeon).", "a search for a step's saddles with the learned potential PET-MAD (90 atoms): 1,377 s on 16 vCPUs (Intel Xeon).", "rev-vdW-DF2 search for a saddle and its ends in our DFT code, with the learned potential PET-MAD choosing the steps, 2 runs (90 atoms): 1,359 to 1,747 s each on 16 vCPUs (Intel Xeon).", "rev-vdW-DF2 relaxation of a slab in our DFT code (72 atoms): 34 s on 16 vCPUs (AMD EPYC).", "rev-vdW-DF2 single point on a slab in our DFT code, with a search for lower electronic states, 3 runs (72 to 90 atoms): 25 to 371 s each on 16 vCPUs (AMD EPYC).", "r²SCAN+rVV10 single point on a slab in our DFT code, with a search for lower electronic states, 2 runs (72 to 90 atoms): 122 to 180 s each on 16 vCPUs (AMD EPYC).", "optB88-vdW single point on a slab in our DFT code, with a search for lower electronic states, 2 runs (72 to 90 atoms): 38 to 71 s each on 16 vCPUs (AMD EPYC).", "RPBE single point on a slab in our DFT code, with a search for lower electronic states, 2 runs (72 to 90 atoms): 29 to 82 s each on 16 vCPUs (AMD EPYC).", "searches for saddles and their ends with a learned potential, and not DFT (90 atoms): 40 s on one shared H100.", "rev-vdW-DF2 force constants of an adsorbate by finite differences in our DFT code, 3 runs (90 atoms): 619 to 1,550 s each on 16 vCPUs (AMD EPYC, Intel Xeon)."]}